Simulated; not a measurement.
{"formula": "Cu2HgSiSe2S2", "space_group": "Fmm2", "property": "point defect", "of": {"defect": "Se vacancy"}, "method": {"name": "DD-RSH-CAM supercell at one k-point, with the atoms held where r²SCAN left them after a search in PBEsol, and corrected for its size", "program": "VASP 6.6.1, with our DFT code for the band gap and the permittivities, and pydefect 0.10.1 for the correction", "known_error": "Seven anion vacancies' levels were 0.2 eV from measured ones on average."}, "notes": ["Those differ slightly, which adds to the error of any difference between the runs, and can by itself fail a check.", "Charges from +2 to −2 were calculated, in a supercell of 48 atoms whose images lie 10.3 Å apart. There, at one mean-value k-point, away from Γ, VASP relaxed 15 defect structures with PBEsol, and then, with r²SCAN, the best at each charge that the defect held. A relaxation stops, often at its first step in the second functional, once it is predicted to gain under 4 meV more in the first or 8 meV in the second, and that gain is counted. One that runs out of steps may have up to 50 meV left. The size correction (after Kumagai and Oba) uses a static permittivity of 10.9 to 17.2 by axis, from our DFT code's perturbation theory with r²SCAN. That functional gives this crystal a direct gap of only 0.53 eV, so the permittivity is a rough one, from a coarse k-mesh that avoids the points of high symmetry.", "The remaining notes are on the crystal's structure and ground state.", "r²SCAN puts Cu's and Ag's filled d levels too high, so such a compound's gap is typically 0.6 to 1.1 eV too narrow, and can close."], "caution": "Some of these results are doubtful; see the notes after them.", "values": {"host_band_gap_eV": 1.71, "stable_charges": [2, 0, -1], "transition_levels": [{"charges": "+2/0", "above_valence_band_eV": 0.45, "below_conduction_band_eV": 1.26}, {"charges": "0/-1", "above_valence_band_eV": 1.5, "below_conduction_band_eV": 0.21}]}, "structure": {"cell": {"a": 7.92, "b": 7.962, "c": 10.574}, "sites": [["Cu", "8b", 0.25, 0.25, 0], ["Hg", "4a", 0, 0, 0.2376], ["Si", "4a", 0, 0, 0.7272], ["Se", "8c", 0, 0.2195, 0.8681], ["S", "8d", 0.2167, 0, 0.6043]], "relaxed_in": "r²SCAN", "starting_structure": "a calculated one from the Open Quantum Materials Database"}, "ground_state": {"method": "r²SCAN", "program": "our DFT code", "energy_above_hull_meV_per_atom": 23, "magnetic_order": "none"}, "notes_on_the_results": {"notes": ["VASP then ran DD-RSH-CAM on five of the defect's structures and on the perfect cell, with the atoms held. Those are the states that were stable in r²SCAN or might become so, and the hybrid hasn't tested any other charge. The valence-band top is the perfect cell's highest level, moved by r²SCAN's step from its k-point to the true top, and the gap of 1.7 eV is DD-RSH-CAM's by our DFT code. These values leave out spin–orbit coupling, which hardly changes the ground state's gap. DD-RSH-CAM's share of exact exchange falls from 100% at short range to 10% at long range, which is the inverse of the crystal's electronic permittivity, and is half way between at 0.4 Å. In our tests DD-RSH-CAM gives Cu₂O its measured gap, but makes those of CuCl, CuBr and CuI 0.5 to 0.8 eV too wide.", "As the Fermi level rises through the gap, the defect's charge goes from +2 to 0, then −1. (+2/0) lies 0.45 eV above the valence-band top and 1.26 eV below the conduction-band bottom. It takes more than one electron at once (negative U), and there the charge +1 lies 0.83 eV higher. (0/−1) lies 1.50 eV above the valence-band top and 0.21 eV below the conduction-band bottom.", "Counting from the valence-band top, the study from r²SCAN's energies, in HSE06's gap of 1.3 eV, has (+2/0) at 0.06 eV. That puts (+2/0) 1.26 eV below HSE06's conduction-band bottom.", "At a charge of +2, its nearest Si (at first 2.30 Å away) moves about 0.85 Å outwards, its 2 nearest Cu (at first 2.43 Å away) move about 0.55 Å outwards, and its nearest Hg (at first 2.63 Å away) moves about 0.5 Å outwards. At a charge of 0, one Hg atom nearby moves 2.4 Å, into the empty site, and then has 1 Si at 2.62 Å and 2 Cu at 2.77 Å. At a charge of −1, with one unpaired electron and 47% of the atoms' spin on one Si and one Hg, one Hg atom nearby moves 2.6 Å, into the empty site, and then has 1 Si at 2.61 Å and 2 Cu at 2.68 Å.", "Not every starting structure settled in the search for a distortion that traps an electron at a charge of +2, so a lower state at a charge of +1 may have been missed.", "At a charge of 0 and −1 it has in effect become Hg on Se's site beside a vacancy of Hg. No barrier to that change was calculated, so a plain vacancy may persist, with other levels. Only the nearest neighbours are listed, so longer bonds may be left out."]}, "run_times": {"this_property": ["Our DFT code, r²SCAN DFPT permittivity and Born charges with their ground state (8 atoms, 245 k-points, further k-points of its own for the field's response): 72 s on 16 vCPUs (AMD EPYC).", "Our DFT code, RPA@r²SCAN dielectric matrix at one q-point with its ground state (8 atoms, 4 k-points, 695 empty bands, 150 eV screening cutoff): 20 s on 16 vCPUs (AMD EPYC).", "Our DFT code, DD-RSH-CAM single point (8 atoms, 5×5×5 k-mesh): 85 s on 16 vCPUs (AMD EPYC).", "Our DFT code, DD-RSH-CAM's screened stand-in single point with band energies (8 atoms, 5×5×5 k-mesh, bands at 2 k-points): 1.8 min on 16 vCPUs (AMD EPYC).", "Our DFT code, r²SCAN single point (8 atoms, 4×4×4 k-mesh): 5 s on 4 vCPUs (AMD EPYC).", "Our DFT code, HSE06 single point with band energies (8 atoms, 5×5×5 k-mesh, bands at 2 k-points): 83 s on 16 vCPUs (AMD EPYC).", "Our DFT code, r²SCAN single point with band energies (8 atoms, 5×5×5 k-mesh, bands at 4 k-points): 11 s on 4 vCPUs (AMD EPYC).", "Our DFT code, r²SCAN DFPT permittivity and Born charges with their ground state (8 atoms, 4×4×4 k-mesh): 7.1 min on 4 vCPUs (AMD EPYC).", "Our DFT code, r²SCAN DFPT Γ-point phonons with their ground state (8 atoms, 4×4×4 k-mesh): 27 s on 16 vCPUs (AMD EPYC).", "pydefect, finite-size charge corrections, 20 runs: 2 to 3 s each on 4 vCPUs (AMD EPYC), summing to 50 s.", "Its runs, timed or not, include those on the perfect crystal, and the semilocal search for the defect's structures."]}}